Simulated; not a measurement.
{"title": "HBr splitting its H–Br bond, from starts over Mo and NH, on bare β-Mo₂N(001) (after 1 HBr)", "sort": "an anion's further protonation", "process": "chemical etching, by neutral molecules or atoms in a vacuum, with no ions, light or solvent", "equation": "*NH + HBr(g) → Br (on 3 Mo) + *NH–H", "notation": "A star marks an atom that is bound to the rest of the solid, a dot a dangling bond, and (g) one molecule or atom in the gas. A cation is written with every halogen that touches it, shared ones included, and without its other anions, so that isn't its valence.", "surface": "bare β-Mo₂N(001). The surface had already been through *Mo + *N + HBr(g) → *Mo–Br + *N–H. Each earlier step gave the lowest such product that a search found, whatever its barrier.", "molecules": ["HBr, hydrogen bromide"], "series": [{"series": "A molecule parts over two of the surface's atoms (the etchant: HBr; the proton's relay: none; the earlier steps: 1 × HBr on one anion; the atoms to which its halves are drawn: a cation and NH)", "what_changes": "the surface and its site", "here": "bare β-Mo₂N(001); Mo and NH"}, {"series": "A molecule parts over two of the surface's atoms (the etchant: HX; the proton's relay: none; the surface: bare β-Mo₂N(001); the earlier steps: 1 × HX on one N; the atoms to which its halves are drawn: Mo and NH)", "what_changes": "the halogen X", "here": "Br"}], "method": {"slab": "The slab was cut from the bulk crystal, with 4 atomic layers. The lowest 2 are held at the bulk's places. The best arrangements from annealing with the learned potential PET-MAD-S were at most 0.01 eV lower in DFT. For this record DFT relaxed all but the 48 held atoms of the slab's 98 (Mo₆₄N₃₂HBr), in a periodic cell of 12.01 by 12.01 Å at 90° (1.44 nm²) that is 22.5 Å high.", "dft": "Plane-wave PAW DFT, with a cutoff of 510 eV (around which the plane waves fade out), a 3×3 mesh of k-points centred on Γ, Gaussian smearing of 0.2 eV and a dipole correction. Each gas is one molecule in a box, at the same cutoff. Structures were converged on r²SCAN+rVV10's own forces, to 0.03 eV/Å unless a doubt says otherwise, by our optimiser, in which a learned potential only chooses the next point. Each energy is then a single point with a search for lower electronic states, magnetic ones included. The values in rev-vdW-DF2 and RPBE are such single points on r²SCAN+rVV10's structures, and not those methods' own minima or saddles. RPBE has no dispersion term, so can put a state that dispersion binds, as it does a large adsorbed molecule, far too high.", "search": "Paths were searched with the potential PET-MAD (PET-MAD-S 1.6, learned from r²SCAN without spin), with D3(BJ) added. From 7 choices of reacting atoms it relaxed 80 poses with the bonds half made, tried to climb from 16 of them to saddles, and drove the bonds from 26 other starts, and found 0 paths. The choices were of these sorts: over two bonded atoms; over two atoms that aren't bonded. 2 of the lowest paths were then tried in DFT. The record gives one that runs downhill from the gas if there is one, and otherwise the lowest, preferring those without side reactions. Each saddle has a negative curvature in DFT, and was followed down on both sides. A lower path, or another reaction altogether, may exist. Any barrier between the gas and the path's start wasn't searched for in DFT. Beside those counts, a second search from 40 new starts, with another learned potential, offered DFT two further paths. The path that is given came from it.", "zero_point_terms": "They are harmonic, from the vibrations of 11 atoms at and around the reacting bonds, with all the others held.", "warnings": "The optimiser's points go through the program's interface for dynamics, which can warn of a trajectory's energy whenever the search jumps to an unrelated structure. A real change of electronic state at a given structure shows against its single point, and is then listed as a doubt."}, "known_errors": ["This sort of step hasn't been checked against measurements. Where 17 saddles from the same search were set against experiments, mostly for small molecules on silicon and metals, r²SCAN+rVV10's energy from the gas was off by 0.38 eV on average (70% of their mean size), and too low in 16. In a related check of 14 measured bonds of H, O, Cl and I atoms to metals, r²SCAN+rVV10 overbound by a mean 12% (28% in the four with a halogen), where RPBE erred by 5%.", "In a random 44 steps with a whole barrier, a harder search from another seed moved that by a mean 0.04 eV (3%), and lowered no highest saddle by over 0.05 eV, but in two it found only a barrier 0.3 or 0.5 eV (5 or 48%) higher. Of eight with a partial or stray path, it lowered one by 1.05 eV (75% of those barriers' mean). Of 11 with no barrier, it gave a saddle in one. ", "Energies are electronic ones, extrapolated to no smearing, with no zero-point, thermal or entropy terms and no spin–orbit coupling. They hold for this slab and coverage, and the slab's size wasn't varied for this case.", "A surface that earlier steps prepared may not be in its lowest form. "], "doubts": ["Some of these results are doubtful; see the notes after them."], "reacting_bonds": {"mechanism_searched": "The molecule's Br is drawn towards Mo, but may end elsewhere. Its H goes to NH.", "site_and_mechanism": "over two bonded atoms", "bonds_to_form": ["N81–H100"], "bonds_to_break": ["Br99–H100"], "pairs_that_the_search_drew_together": ["Mo93–Br99"], "bonds_free_to_break_or_stay": ["Mo93–N81"]}, "outcome": "One saddle was found on the path. The lowest product found is Br (on 2 Mo) + *NH–H.", "values": [{"quantity": "barrier, for a later part of the step", "definition": "The energy of the saddle less that of the path's start.", "eV": {"r²SCAN+rVV10": 1.45, "rev-vdW-DF2": 1.45, "RPBE": 1.41}, "agreement": "The slab's 2 methods with dispersion span 0.00 eV, or 0% of r²SCAN+rVV10's value.", "zero_point_term_to_add_eV": {"r²SCAN+rVV10": 0.0}}, {"quantity": "saddle's energy from the gas, for a later part of the step", "definition": "The energy of the saddle less that of the reactants apart. It's negative where the saddle lies below the gas's level.", "eV": {"r²SCAN+rVV10": -1.53, "rev-vdW-DF2": -1.27, "RPBE": -0.58}, "agreement": "The slab's 2 methods with dispersion agree on the sign, and span 0.26 eV, or 17% of r²SCAN+rVV10's value. RPBE, without dispersion, has the same sign as r²SCAN+rVV10.", "zero_point_term_to_add_eV": {"r²SCAN+rVV10": 0.0}}, {"quantity": "reverse barrier, for a part of the step", "definition": "The energy of the saddle less that of the path's end.", "eV": {"r²SCAN+rVV10": 0.85, "rev-vdW-DF2": 0.77, "RPBE": 0.88}, "agreement": "The slab's 2 methods with dispersion span 0.08 eV, or 9% of r²SCAN+rVV10's value.", "zero_point_term_to_add_eV": {"r²SCAN+rVV10": -0.19}}, {"quantity": "reaction energy", "definition": "The energy of the path's end less that of the reactants apart. It's negative where the step releases energy. The product is the minimum in which this path ends, and may not be the lowest.", "eV": {"r²SCAN+rVV10": -2.38, "rev-vdW-DF2": -2.04, "RPBE": -1.45}, "agreement": "The slab's 2 methods with dispersion agree on the sign, and span 0.34 eV, or 14% of r²SCAN+rVV10's value. RPBE, without dispersion, has the same sign as r²SCAN+rVV10.", "zero_point_term_to_add_eV": {"r²SCAN+rVV10": 0.2}}, {"quantity": "reaction energy to the lowest product found", "definition": "The energy of the same bond's splitting, to the lowest product found, which another step's search on this surface had reached, and DFT relaxed again here. No path to that product was calculated. This case's series take this value. In it N81 is bonded to H98, H100, Mo80 and Mo93; Br99 is bonded to Mo94 and Mo77; H100 is bonded to N81. The lowest product also has Mo77–N81 and N81–Mo94 parted, which its energy includes.", "eV": {"r²SCAN+rVV10": -2.9, "rev-vdW-DF2": -2.51, "RPBE": -1.94}, "agreement": "The slab's 2 methods with dispersion agree on the sign, and span 0.39 eV, or 13% of r²SCAN+rVV10's value. RPBE, without dispersion, has the same sign as r²SCAN+rVV10."}], "rate_constants": {"about": "log₁₀ of rates in s⁻¹ over one saddle at one site, by harmonic transition-state theory. Each takes its method's energies, and r²SCAN+rVV10's quantum vibrations of the atoms that the zero-point terms cover, with those under 50 cm⁻¹ raised to that. The spread is that of the methods with dispersion. It isn't the whole error, since tunnelling, other paths, anharmonic motion and the other atoms' entropy are left out. None is given where a barrier is too low for the theory, or from a molecule that the method binds by under 3kT. They haven't been checked against measurements, and aren't rates of growth or etching.", "tables": [{"of": "From the path's start over the saddle. The molecule can desorb instead, so this doesn't rank gases by how readily they react. That saddle is only a later part's, and an earlier one may lie higher.", "rates": [{"celsius": 25, "log10_per_second": {"r²SCAN+rVV10": -11.8, "rev-vdW-DF2": -11.9, "RPBE": -11.2}, "spread_in_decades": 0.1}, {"celsius": 250, "log10_per_second": {"r²SCAN+rVV10": -1.1, "rev-vdW-DF2": -1.2, "RPBE": -0.8}, "spread_in_decades": 0.1}, {"celsius": 600, "log10_per_second": {"r²SCAN+rVV10": 4.6, "rev-vdW-DF2": 4.5, "RPBE": 4.8}, "spread_in_decades": 0.1}]}, {"of": "Backwards from the path's end over the saddle. That saddle is only a later part's, and an earlier one may lie higher.", "rates": [{"celsius": 25, "log10_per_second": {"r²SCAN+rVV10": 1.5, "rev-vdW-DF2": 2.9, "RPBE": 1.1}, "spread_in_decades": 1.4}, {"celsius": 250, "log10_per_second": {"r²SCAN+rVV10": 6.4, "rev-vdW-DF2": 7.3, "RPBE": 6.2}, "spread_in_decades": 0.9}, {"celsius": 600, "log10_per_second": {"r²SCAN+rVV10": 9.1, "rev-vdW-DF2": 9.6, "RPBE": 9.0}, "spread_in_decades": 0.5}]}]}, "notes": ["In rev-vdW-DF2 the atoms' moments differ much from r²SCAN+rVV10's in the surface before the step, the path's start, the saddle and the path's end.", "In RPBE the atoms' moments differ much from r²SCAN+rVV10's in the surface before the step, the path's start, the saddle and the path's end."], "states": {"about": "All of these are r²SCAN+rVV10's, unless a key names another method. An atom's number is its place in the cell, and a bonded neighbour is any atom within about 1.3 times the sum of the covalent radii, which at a saddle can be a mere contact. Energies count from the surface before the step, with any arriving gas far away. An imaginary wavenumber is from DFT's curvature along a direction that the optimiser's model gave, so its size is a lower limit. Stiff vibrations are the harmonic ones above 1300 cm⁻¹, of the atoms around the reacting bonds alone. Atoms' moments are Hirshfeld's. Where a molecule has no bound empty level, its LUMO is a state of its box. A d band's centre is taken from 10 eV below the Fermi level to 5 eV above. The dipole is the whole cell's, and is positive where its positive end is on top.", "in_order": [{"state": "the surface before the step", "is": "a minimum", "lengths_Å": {"Mo93–N81": 2.17}, "stiff_vibrations_per_cm": [3322], "bonded_neighbours_Å": {"N81": "H98 1.03, Mo94 2.17, Mo93 2.17, Mo80 2.26, Mo77 2.31", "Mo93": "N64 2.04, N81 2.17, N88 2.28, Br97 2.82"}, "bader_charges_e": {"N81": -1.41, "Mo93": 0.95}, "moments_muB": {"cell": -0.11, "N81": 0.0, "Mo93": 0.0}, "work_function_eV": 3.86, "d_band_centres_from_the_fermi_level_eV": {"Mo93": -0.59}, "cell's_moment_by_method_muB": {"r²SCAN+rVV10": 0.1, "rev-vdW-DF2": 0.0, "RPBE": 0.0}, "dipole_e_Å": 0.23}, {"state": "the arriving gas", "is": "a molecule of HBr", "lengths_Å": {"Br99–H100": 1.42}, "stiff_vibrations_per_cm": [2637], "bonded_neighbours_Å": {"Br99": "H100 1.42", "H100": "Br99 1.42"}, "bader_charges_e": {"Br99": -0.13, "H100": 0.13}, "homo_lumo_gap_eV": {"r²SCAN+rVV10": 6.8}}, {"state": "the path's start", "is": "a minimum", "energy_eV": -2.97, "lengths_Å": {"N81–H100": 3.11, "Br99–H100": 4.32, "Mo93–Br99": 4.95, "Mo93–N81": 2.18}, "stiff_vibrations_per_cm": [3329], "bonded_neighbours_Å": {"N81": "H98 1.03, Mo94 2.16, Mo93 2.18, Mo80 2.25, Mo77 2.29", "Mo93": "N64 2.05, N81 2.18, N88 2.30, Br97 2.73", "Br99": "Mo92 2.77, Mo79 2.77, Mo95 3.03", "H100": "Mo72 2.07, Mo96 2.10, Mo80 2.14"}, "bader_charges_e": {"N81": -1.4, "Mo93": 1.04, "Br99": -0.58, "H100": -0.48, "sum over the atoms from the gas": -1.05}, "moments_muB": {"cell": -0.19, "N81": 0.0, "Mo93": 0.0, "Br99": 0.0, "H100": 0.0}, "work_function_eV": 4.02, "dipole_e_Å": 0.11, "other_bonds_since_the_reactants": "Mo72–H100, Mo79–Br99, Mo80–H100, Mo92–Br99, Mo95–Br99 and Mo96–H100 formed"}, {"state": "the saddle", "is": "a saddle", "energy_eV": -1.53, "lengths_Å": {"N81–H100": 1.34, "Br99–H100": 6.01, "Mo93–Br99": 5.12, "Mo93–N81": 2.46}, "angles_deg": {"Br99–H100–N81": 133, "Mo93–N81–H100": 50}, "imaginary_wavenumber_per_cm": 1059, "stiff_vibrations_per_cm": [1357, 3417], "bonded_neighbours_Å": {"N81": "H98 1.02, H100 1.34, Mo77 2.04, Mo94 2.21, Mo93 2.46", "Mo93": "H100 1.90, N64 2.08, N88 2.23, N81 2.46, Br97 2.71", "Br99": "Mo92 2.80, Mo95 2.90, Mo79 2.90, Mo74 3.04", "H100": "N81 1.34, Mo93 1.90, Mo80 2.09"}, "bader_charges_e": {"N81": -1.24, "Mo93": 0.91, "Br99": -0.58, "H100": -0.07, "sum over the atoms from the gas": -0.65}, "moments_muB": {"cell": -0.03, "N81": 0.0, "Mo93": 0.0, "Br99": 0.0, "H100": 0.0}, "work_function_eV": 4.02, "dipole_e_Å": 0.1, "other_bonds_since_the_reactants": "Mo74–Br99, Mo79–Br99, Mo80–H100, Mo92–Br99 and Mo95–Br99 formed, and Mo80–N81 parted"}, {"state": "the path's end", "is": "a minimum", "energy_eV": -2.38, "lengths_Å": {"N81–H100": 1.02, "Br99–H100": 5.97, "Mo93–Br99": 5.35, "Mo93–N81": 3.83}, "stiff_vibrations_per_cm": [1517, 3443, 3529], "bonded_neighbours_Å": {"N81": "H100 1.02, H98 1.02, Mo77 2.16, Mo94 2.18", "Mo93": "N64 2.01, N88 2.11, Br97 2.78, Mo77 3.16, Mo80 3.25", "Br99": "Mo74 2.76, Mo95 2.80, Mo92 3.00", "H100": "N81 1.02"}, "bader_charges_e": {"N81": -1.28, "Mo93": 0.73, "Br99": -0.59, "H100": 0.38, "sum over the atoms from the gas": -0.21}, "moments_muB": {"cell": -0.02, "N81": 0.0, "Mo93": 0.06, "Br99": 0.0, "H100": 0.0}, "work_function_eV": 3.96, "dipole_e_Å": 0.14, "other_bonds_since_the_reactants": "Mo74–Br99, Mo92–Br99 and Mo95–Br99 formed, and Mo80–N81 parted"}]}, "structures": {"about": "Positions in Å of the reacting groups and the atoms that hold them, with the vacuum along +z. The minima and saddles are r²SCAN+rVV10's. The slab is periodic in its plane, so two bonded atoms may be printed a cell apart.", "the path's start": "N64 -1.50 -1.50 10.11; Mo72 0.01 -2.96 10.27; Mo74 -4.50 -7.53 11.97; Mo77 -1.42 1.45 11.93; Mo79 -1.54 -4.55 11.95; Mo80 1.41 -1.41 11.99; N81 0.03 0.04 13.02; N88 -3.00 -3.02 12.04; Mo92 -4.52 -4.66 12.08; Mo93 -1.42 -1.35 12.15; Mo94 1.41 1.42 12.10; Mo95 -1.59 -7.47 12.06; Mo96 1.50 -4.45 12.05; Br97 -3.08 -0.86 14.26; H98 -0.02 0.06 14.04; Br99 -2.90 -5.65 14.09; H100 0.02 -2.99 12.34", "the saddle": "N64 -1.49 -1.49 10.12; Mo72 -0.02 -3.01 10.31; Mo74 -4.47 -7.51 11.97; Mo77 -1.47 1.53 11.93; Mo79 -1.53 -4.53 11.95; Mo80 1.53 -1.52 11.84; N81 -0.27 0.51 13.23; N88 -2.98 -3.02 12.07; Mo92 -4.53 -4.66 12.07; Mo93 -1.49 -1.36 12.19; Mo94 1.41 1.43 12.12; Mo95 -1.54 -7.39 12.06; Mo96 1.55 -4.52 12.06; Br97 -3.15 -0.93 14.29; H98 -0.39 0.56 14.24; Br99 -2.99 -5.88 14.06; H100 0.06 -0.78 13.13", "the path's end": "N64 -1.48 -1.48 10.09; Mo72 -0.04 -3.01 10.29; Mo74 -4.49 -7.47 11.99; Mo77 -1.33 1.49 11.88; Mo79 -1.47 -4.49 11.94; Mo80 1.52 -1.51 11.83; N81 0.00 1.44 13.58; N88 -3.13 -3.17 12.34; Mo92 -4.54 -4.65 12.08; Mo93 -1.71 -1.64 12.08; Mo94 1.61 1.57 12.10; Mo95 -1.64 -7.45 12.08; Mo96 1.49 -4.49 12.06; Br97 -3.17 -0.34 14.06; H98 -0.07 2.22 14.22; Br99 -3.18 -6.35 14.14; H100 -0.05 0.58 14.11"}, "notes_on_the_results": {"doubts": ["In r²SCAN+rVV10 this slab is slightly lower with weak magnetic moments, which may be an artefact of the functional.", "At the path's start Br99–H100 parted already. No saddle was located for that, and one may lie higher.", "Another proposed path, which might be lower, came to nothing in DFT. A fragment took another site first.", "One of the potential's lowest adsorbed complexes reacted as DFT relaxed it, by this step or another, so there may be a way with no barrier."]}, "run_times": ["search for the lowest product with the learned potential PET-MAD and D3(BJ) (98 atoms): 339 s on 16 vCPUs (AMD EPYC).", "r²SCAN+rVV10 relaxation, with the learned potential PET-MAD choosing the steps (96 atoms): 203 s on 16 vCPUs (AMD EPYC).", "r²SCAN+rVV10 single point, with a search for lower electronic states (96 atoms): 5,245 s on 16 vCPUs (Intel Xeon).", "r²SCAN+rVV10 relaxation of a molecule in the DFT code, with the learned potential PET-MAD choosing the steps (2 atoms): 11 s on 8 vCPUs (AMD EPYC).", "r²SCAN+rVV10 single point of a molecule in the DFT code, with a search for lower electronic states (2 atoms): 13 s on 8 vCPUs (AMD EPYC).", "r²SCAN+rVV10 relaxation, with the learned potential PET-MAD choosing the steps, 5 runs (98 to 100 atoms): 1,179 to 2,491 s each on 32 vCPUs (AMD EPYC, AMD EPYC 9755).", "r²SCAN+rVV10 single point, with a search for lower electronic states, 8 runs (98 to 100 atoms): 1,056 to 6,592 s each on 32 vCPUs (AMD EPYC, AMD EPYC 9755, Intel Xeon, Intel Xeon 6975P-C).", "relaxations with the learned potential PET-MAD and D3(BJ) (98 atoms): 190 s on 8 vCPUs (AMD EPYC).", "search for the step's paths with the learned potential PET-MAD and D3(BJ) (100 atoms): 7,154 s on 16 vCPUs (AMD EPYC).", "starts for a second search with the learned potential PET-MAD and D3(BJ) (100 atoms): 306 s on 8 vCPUs (AMD EPYC).", "searches for saddles and their ends with a learned potential, and not DFT (100 atoms): 79 s on one shared H100.", "single points on a second search's paths with the learned potential PET-MAD and D3(BJ) (100 atoms): 126 s on 4 vCPUs (AMD EPYC).", "r²SCAN+rVV10 search for saddles and their ends in the DFT code, with the learned potential PET-MAD choosing the steps (100 atoms): 26,130 s on 32 vCPUs (Intel Xeon).", "rev-vdW-DF2 single point, with a search for lower electronic states, 2 runs (98 to 100 atoms): 251 to 372 s each on 32 vCPUs (AMD EPYC, Intel Xeon 6975P-C).", "RPBE single point, with a search for lower electronic states, 2 runs (98 to 100 atoms): 429 to 533 s each on 32 vCPUs (Intel Xeon, Intel Xeon 6975P-C).", "rev-vdW-DF2 single point of a molecule in the DFT code, with a search for lower electronic states (2 atoms): 11 s on 8 vCPUs (AMD EPYC).", "RPBE single point of a molecule in the DFT code, with a search for lower electronic states (2 atoms): 6 s on 8 vCPUs (AMD EPYC).", "rev-vdW-DF2 single points on 3 structures in the DFT code, with a search for lower electronic states (100 atoms): 652 s on 32 vCPUs (AMD EPYC).", "RPBE single points on 3 structures in the DFT code, with a search for lower electronic states (100 atoms): 884 s on 32 vCPUs (AMD EPYC).", "r²SCAN+rVV10 force constants by finite differences in the DFT code, 4 runs (98 to 100 atoms): 2,747 to 5,898 s each on 32 vCPUs (AMD EPYC, AMD EPYC 9755, Intel Xeon, Intel Xeon 6975P-C).", "r²SCAN+rVV10 force constants by finite differences in the DFT code (2 atoms): 19 s on 8 vCPUs (AMD EPYC)."]}